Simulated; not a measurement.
{"formula": "CsRbCa2Bi2", "space_group": "P4mm", "property": "spin–orbit splittings at the band edges", "method": {"name": "r²SCAN with spin–orbit coupling", "program": "dft", "known_error": "In our tests on 11 semiconductors with no atom heavier than tellurium, r²SCAN's split-off energies were typically 5% under the measured ones (in Carrier and Wei, arXiv:cond-mat/0403409), while its gaps are usually too narrow, and its spin splittings have had only one test against measurement (Sakano et al., arXiv:1205.3005)."}, "notes": ["The bands, and so the gap, were made self-consistent with spin–orbit coupling, with no atom moved.", "The remaining notes are on the crystal's structure and ground state.", "Without spin–orbit coupling, the gap in r²SCAN+rVV10 of a compound of Pb, Bi or Po can be far wider than the real one, as it is in PbTe and Bi₂Te₃.", "With spin–orbit coupling a gap in r²SCAN+rVV10 is usually too narrow, so it needn't be nearer the real one than the gap without."], "values": {"r²SCAN_gap_without_the_coupling_eV": 1.51, "r²SCAN_gap_with_the_coupling_eV": 1.17, "valence_top_at": "Z", "conduction_bottom_at": "Γ", "valence_spin_splitting_meV": 0, "valence_spin_splitting_coefficient_α_eV_Å": "under 0.05", "conduction_spin_splitting_meV": 0, "conduction_spin_splitting_coefficient_α_eV_Å": 0.21}, "structure": {"cell": {"a": 5.454, "c": 8.739}, "sites": [["Cs", "1a", 0, 0, 0], ["Rb", "1b", 0.5, 0.5, 0.2725], ["Ca", "2c", 0.5, 0, 0.6345], ["Bi", "1a", 0, 0, 0.4396], ["Bi", "1b", 0.5, 0.5, 0.8306]], "relaxed_in": "r²SCAN+rVV10", "starting_structure": "a calculated one from the Open Quantum Materials Database"}, "ground_state": {"method": "r²SCAN+rVV10", "program": "dft", "energy_above_hull_meV_per_atom": 3, "magnetic_order": "none"}, "notes_on_the_results": {"notes": ["Without the coupling, neither edge is a threefold level that lies clear of the other bands, so no split-off energy is given.", "Spins at the valence edge: the band's two branches lie within 1 meV of each other. Near Z they have no splitting that is linear in k, or one with a coefficient under 0.05 eV Å.", "Spins at the conduction edge: the band's two branches lie within 1 meV of each other. Near Γ they part by 2αk, with a linear coefficient α of 0.21 eV Å across [0 0 1] and next to nothing along it. The spins circle round the point at right angles to k, in Rashba's pattern. Their component along any one axis makes up at most 50% of their squared length, with each direction of k weighted by its splitting squared. Rashba's pattern makes up 100% of the spins' squared length, with the same weights."]}, "run_times": {"this_property": ["r²SCAN single point, 2 runs (6 atoms): 8 s (36 k-points) and 18 s (150 k-points) on 4 vCPUs (Intel Xeon).", "r²SCAN single point with band energies, 3 runs (6 atoms, 36 k-points): from 8 s (bands at 10 k-points) to 22 s (bands at 44 k-points) on 4 vCPUs (Intel Xeon), summing to 39 s.", "r²SCAN+SOC single point with band energies (6 atoms, 36 k-points, with a search for the band edges over many further k-points): 30 s on 16 vCPUs (Intel Xeon).", "Together these used 12 vCPU-minutes."]}}